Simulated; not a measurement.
{"formula": "Pd4CuTe", "space_group": "Cmcm", "property": "relaxed structure and formation energy", "method": {"name": "r²SCAN", "program": "dft", "known_error": "On alloys and other crystals with few anions or none in our tests, it missed measured formation enthalpies by 0.05 eV per atom and volumes by 1.5% on average. Its competing phases and elements may have used any of our builds. Put on one zero, their energies agreed within 0.13 meV per atom in nine of ten, but about one magnetic run in fifty ended in another state."}, "notes": ["A learned potential took the relaxation's first steps, and DFT finished it. No distortion of lower symmetry was looked for, except any that an order of spins or orbitals brings, so the crystal may be unstable against one.", "The values with spin–orbit coupling rest on a further run, with no atom moved. All the others leave it out.", "The hull is built from a list of measured and predicted phases of these elements, in the same method. Most of those were relaxed by a learned potential and then loosely by DFT, which in a few left the potential's cell as it was.", "In our tests the cohesive energies of 22 transition metals missed by 0.4 eV per atom on average, and a compound carries its elements' errors in proportion.", "The states at the Fermi level are averaged over about 0.1 eV.", "A label such as Pd1 counts that element's sites, in the structure's order.", "The formation energy is relative to fcc Pd (ferromagnetic in r²SCAN, unlike the real metal; the moments lower that metal by about 10 meV per Pd atom), fcc Cu and trigonal Te.", "Our list of phases has no other structure of this formula, so none was compared."], "values": {"formation_energy_eV_per_atom": -0.179, "energy_above_hull_meV_per_atom": 46, "cohesive_energy_eV_per_atom": 3.94, "band_gap_eV": 0.0, "states_at_fermi_level_per_eV_per_atom": 0.62, "unenhanced_sommerfeld_coefficient_mJ_per_K2_per_mol_of_atoms": 1.45, "density_g_per_cm3": 10.96, "volume_Å3_per_atom": 15.57, "magnetic_order": "none", "formation_energy_with_spin_orbit_eV_per_atom": -0.171, "band_gap_with_spin_orbit_eV": 0.0, "states_at_fermi_level_with_spin_orbit_per_eV_per_atom": 0.62, "dimensions_of_bonding": 3, "is_polar": false, "nearest_neighbours_Å": {"Pd–Cu": 2.64, "Pd–Pd": 2.73, "Pd–Te": 2.73}, "neighbours": {"Pd1": "6 Pd (2 at 2.73 and 4 at 2.82 Å), 4 Cu at 2.77 Å and 2 Te at 2.79 Å", "Pd2": "2 Cu at 2.73 Å, 8 Pd (2 at 2.73, 4 at 2.81 and 2 at 2.84 Å) and 2 Te at 2.91 Å", "Pd3": "2 Cu at 2.64 and 2.79 Å, 3 Te (2 at 2.73 and 1 at 2.86 Å) and 7 Pd at 2.81 to 3.01 Å", "Cu": "10 Pd at 2.64 to 2.79 Å and 2 Te at 3.02 Å", "Te": "10 Pd at 2.73 to 2.91 Å and 2 Cu at 3.02 Å [TePd₁₀Cu₂ cuboctahedron]"}, "shortest_distances_of_other_pairs_Å": {"Cu–Cu": 3.77}, "lowest_mixture_of_other_formulas": [{"formula": "Pd5Te", "space_group": "C2/m", "share_of_atoms": 0.429, "formation_energy_eV_per_atom": -0.208, "structure_is_by_analogy": true}, {"formula": "PdCu", "space_group": "Pm-3m", "share_of_atoms": 0.333, "formation_energy_eV_per_atom": -0.124, "structure_is_from": "the Materials Project"}, {"formula": "Pd3Te2", "space_group": "R32", "share_of_atoms": 0.238, "formation_energy_eV_per_atom": -0.398, "structure_is_from": "OQMD"}], "energy_above_that_mixture_meV_per_atom": 46}, "structure": {"cell": {"a": 4.065, "b": 12.255, "c": 7.502}, "sites": [["Pd", "4a", 0, 0, 0], ["Pd", "4c", 0, 0.1619, 0.25], ["Pd", "8f", 0, 0.3407, 0.0082], ["Cu", "4c", 0, 0.5133, 0.25], ["Te", "4c", 0, 0.8314, 0.25]], "relaxed_in": "r²SCAN", "before_relaxation": {"source": "a calculated one from the Alexandria database", "space_group": "Cmcm", "cell": {"a": 4.089, "b": 12.302, "c": 7.663}, "sites": [["Pd", "4a", 0, 0, 0], ["Pd", "4c", 0, 0.1611, 0.25], ["Pd", "8f", 0, 0.3404, 0.0096], ["Cu", "4c", 0, 0.513, 0.25], ["Te", "4c", 0, 0.8279, 0.25]]}}, "notes_on_the_results": {"notes": ["Through its 2 Te, Pd1 shares corners with 18 Pd (Pd–Te–Pd 61 to 180°). Through its 2 Te, Pd2 shares edges with 2 Pd, and corners with 14 Pd (Pd–Te–Pd 58 to 123°). Through its 3 Te, Pd3 shares edges with 4 Pd, and corners with 19 Pd (Pd–Te–Pd 58 to 180°). That count leaves out Cu.", "No lower state came from starting with parallel spins."]}, "run_times": {"relaxation_and_ground_state": ["The learned potential PET-MAD, first guess at the structure, which DFT may not use (12 atoms): 9 s on 4 vCPUs (AMD EPYC).", "r²SCAN single point, 5 runs (12 atoms): from 16 s (162 k-points, light settings) to 39 s (480 k-points) on 4 vCPUs (Intel Xeon), summing to 2.1 min.", "r²SCAN relaxation (12 atoms, 216 k-points, 5 steps): 11 s on 16 vCPUs (AMD EPYC).", "r²SCAN single point with band energies (12 atoms, 240 k-points, bands at 217 k-points): 12 s on 16 vCPUs (AMD EPYC).", "r²SCAN single point with density of states (12 atoms, 96 k-points, 768-point k-mesh for the density of states): 14 s on 16 vCPUs (Intel Xeon).", "r²SCAN+SOC single point with density of states (12 atoms, 96 k-points, 768-point k-mesh for the density of states): 55 s on 16 vCPUs (Intel Xeon).", "Together these used 34 vCPU-minutes."]}}